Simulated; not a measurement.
{"formula": "TiNbMnFe", "space_group": "P4mm", "property": "magnetic ground state among collinear orders", "method": {"name": "r²SCAN", "program": "dft", "known_error": "On metals of V to Ni other than oxides and halides in our tests, it told rightly whether a magnet has a net moment or is an antiferromagnet in 82 of 96, made strong magnets' net moments 14% too large on average, and gave moments to 13 of 22 that have no magnetic order. Its competing phases and elements may have used any of our builds. Put on one zero, their energies agreed within 0.13 meV per atom in nine of ten, but about one magnetic run in fifty ended in another state."}, "notes": ["The moments are spins alone, and a site's is that within a sphere whose radius is about 0.4 of its atom's shortest bond.", "r²SCAN puts the magnetic metals Cr, Fe and Co too low in energy beside many of their compounds, so one that has been made can seem unstable, most of all where that element is among its competing phases.", "Plain r²SCAN's moments in the antiferromagnetic metals that we tested were about right where the measured ones are large, but 1 to 2 μB too high where those are about 2 μB or less. Plain r²SCAN also gives moments, small or large, to many metals that have no magnetic order."], "caution": "Some of these results are doubtful; see the notes after them.", "values": {"magnetic_order": "antiferromagnetic", "kind_of_order_is_decided_in_this_method": true, "net_moment_μB_per_formula_unit": 0.0, "site_moments_μB": {"Ti": [0.34, -0.34], "Nb": [0.15, -0.15], "Mn": [0.21, -0.21], "Fe": [1.24, -1.24]}, "list_of_orders": [{"order": "the ground state's order (spins opposed in none of the Fe–Fe pairs at 3.02 Å and all at 5.98 Å)", "energy_meV_per_magnetic_atom": -6.3}, {"order": "parallel spins on Fe", "energy_meV_per_magnetic_atom": 0}, {"order": "spins opposed in half of the Fe–Fe pairs at 3.02 Å and all at 5.98 Å (0.9 μB on Fe)", "energy_meV_per_magnetic_atom": 11.0}, {"order": "spins opposed in half of the Fe–Fe pairs at 3.02 Å and none at 5.98 Å (0.9 μB on Fe)", "energy_meV_per_magnetic_atom": 13.9}, {"order": "spins opposed in all of the Fe–Fe pairs at 3.02 Å and all at 5.98 Å (0.2 μB on Fe)", "energy_meV_per_magnetic_atom": 32}]}, "structure": {"cell": {"a": 3.021, "c": 5.98}, "sites": [["Ti", "1a", 0, 0, 0], ["Nb", "1a", 0, 0, 0.496], ["Mn", "1b", 0.5, 0.5, 0.2473], ["Fe", "1b", 0.5, 0.5, 0.751]], "relaxed_in": "r²SCAN", "starting_structure": "a calculated one from the Alexandria database"}, "ground_state": {"method": "r²SCAN", "program": "dft", "energy_above_hull_meV_per_atom": 61}, "notes_on_the_results": {"notes": ["By their coarse meshes of k-points, the list's energies can be several meV off.", "Spins are parallel out to 4.27 Å, and opposed in all of the Fe–Fe pairs at 5.98 Å and in none at 6.04 Å. The spins form alternating (001) layers, 6.0 Å apart.", "This is the lowest state found from 19 collinear starts. The list's distances and energies, per Fe, are from rougher runs with fewer k-points, on the structure relaxed from parallel spins. With the two compared states relaxed and with the full k-points, this state lies 6.6 meV per Fe below the state whose large Fe spins are parallel. The list leaves out the state without moments, which lies at +30."]}}